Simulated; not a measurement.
{"formula": "Ca2Ta2O6F", "space_group": "Fd-3m", "property": "orbital make-up of the electronic states", "method": {"name": "r²SCAN, with Löwdin's projections of the states", "program": "our DFT code", "known_error": "In our tests on 61 crystals, our DFT code and VASP agreed within 0.05 eV on a centre and 1 point on a share nine times in ten, but another choice of orbitals often changes a share by 10 to 60% of itself, and typically moves a centre by 0.1 eV, or by 0.3 for an early metal's d and 0.7 for a metal's p."}, "notes": ["Our DFT code projects the states on free atoms' orbitals, made orthogonal by Löwdin's method, and our own script averages over energy, so counts and shares are approximate.", "A shell's centre is the mean energy of the middle 80% of its filled states, over all its element's atoms, and its marks are the means around their 10% and 90% points. Its count includes its share of the bonds, so a formally empty shell has one too.", "What a shell has below the lowest energy that is counted, as in the 2s bands of N, O and F, is left out, so its count can be short.", "Energies are from the Fermi level, and states are counted down to −12 eV. A shell may have gaps between its marks, so its centre is a mean and needn't be a level. Weight in a distant band can pull a mark far out, and the centre too.", "Densities of states are of both spins, and are converged to about 5%, except beside narrow peaks and in dips. Those at the Fermi level are averaged over about 0.1 eV, so beside a steep edge they take in its tail.", "The rest of the states lies in shells that aren't named, such as most elements' outer s, or in no orbital, as between the atoms. Most metals' empty p shells aren't projected on, so their neighbours' counts and shares take in part of that weight.", "The empty d shell of Ca is projected on for the shares, and not for the counts.", "The d shell of Ca is wide enough to take in part of the neighbours' states, so its weight at the Fermi level can be too high.", "These states are calculated without spin–orbit coupling, which would split Ta 5d.", "The remaining notes are on the crystal's structure and ground state.", "Without a U, r²SCAN can turn an insulating oxide or halide with moments into a metal.", "r²SCAN can give a metal moments that are too large, or that the real one lacks, and can choose the wrong order."], "caution": "The crystal's structure or ground state is in some doubt; see the notes after the results.", "values": {"filled_shells": {"Ta 5d": {"electrons_per_atom": 2.4, "centre_eV": -7.12, "lower_mark_eV": -8.8, "upper_mark_eV": -1.7}, "O 2p": {"electrons_per_atom": 5.0, "centre_eV": -6.32, "lower_mark_eV": -8.5, "upper_mark_eV": -4.7}, "F 2p": {"electrons_per_atom": 5.8, "centre_eV": -9.02, "lower_mark_eV": -9.4, "upper_mark_eV": -8.4}}, "states_at_the_fermi_level_per_eV_per_atom": 0.14, "mean_states_per_eV_per_atom_in_ranges_from_the_fermi_level": {"−1.5 to 0 eV": 0.06, "−0.3 to 0 eV": 0.16, "0 to 0.3 eV": 0.21, "0 to 1.5 eV": 0.47}, "shares_at_the_fermi_level_percent": {"Ta 5d": 76, "O 2p": 13, "Ca 3d": 4, "the rest": 7}, "states_at_the_fermi_level_per_eV_per_atom_of_its_element": {"Ca 3d": 0.032, "Ta 5d": 0.59, "O 2p": 0.033, "F 2p": 0.004}}, "structure": {"origin_choice": 2, "cell": {"a": 10.333}, "sites": [["Ca", "16c", 0, 0, 0], ["Ta", "16d", 0.5, 0.5, 0.5], ["O", "48f", 0.4166, 0.125, 0.125], ["F", "8a", 0.125, 0.125, 0.125]], "relaxed_in": "r²SCAN", "starting_structure": "a measured one from the Crystallography Open Database"}, "ground_state": {"method": "r²SCAN", "program": "our DFT code", "energy_above_hull_meV_per_atom": 77, "magnetic_order": "ferromagnetic"}, "notes_on_the_results": {"notes": ["Within 1.5 eV of the Fermi level the density of states, per eV and atom and averaged over about 0.1 eV, is highest (0.85) at +0.60 eV. It stays above half of that from +0.33 to +0.83 eV. Unaveraged, it is under 0.002, as in a gap or a very light band, from about −4.16 to −0.91 eV.", "The remaining notes are on the crystal's structure and ground state.", "The Ta ions lie on a symmetry axis and, by a rough count from the net moment, may have their d level partly filled, and no run started from a Jahn–Teller distortion that alternates from ion to ion. So r²SCAN could have missed a gap that needs such a distortion, or an order of the orbitals or charges."]}, "run_times": {"this_property": ["Our DFT code, r²SCAN single point with density of states, 2 runs (22 atoms, 6×6×6 k-mesh, 11×11×11 k-mesh for the density of states, spin-polarised): 24 to 28 s each on 16 vCPUs (AMD EPYC).", "Of these, the runs added for the analysis of the shells (methods run: r²SCAN) used 7.5 vCPU-minutes.", "Of these, the runs added for the analysis of the Fermi level (methods run: r²SCAN) used 6.4 vCPU-minutes.", "A calculation may also rest on runs that weren't added for it."]}}